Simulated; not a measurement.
{"formula": "Na2Ti6O13", "space_group": "C2/m", "property": "each d shell's own U and V, and the gap and moments with them", "method": {"name": "linear response for U and V, starting from the crystal as relaxed in r²SCAN", "program": "dft", "settings": {"element": "Ti"}, "run_in": "PBEsol+U+V", "as_run": ["The DFT code calculated U and V by linear response in PBEsol, without spin and with no atom moved, and repeated that until they were self-consistent."], "by_quantity": ["band gap: PBEsol with its own U and V"], "in_general": "U, the repulsion within a d shell, and V, that with the ligands' p shells, come from their occupations' response to shifted levels, self-consistently in PBEsol, on the ground state's structure and magnetic order. A U belongs to its functional and orbitals, here the 2+ ions'. Gaps missed measured ones by 0.7 eV on average. A 3d oxide's valence top can be falsely O p, as in LiCoO₂. The DFT code calculates the states, their responses and each U and V. Our own scripts take means, gaps and orbitals' shares from its outputs, and the middle of any V that it gives only as a range.", "caveats": ["U and V are calculated, but the orbitals on which they act were chosen here partly for giving gaps nearer to some measured ones, perhaps including this crystal's."]}, "notes": ["The DFT code calculated U and V by linear response in PBEsol, without spin and with no atom moved, and repeated that until they were self-consistent."], "structure": {"cell": {"a": 15.103, "b": 3.727, "c": 9.204, "beta": 98.97}, "sites": [["Na", "4i", 0.4618, 0, 0.2667], ["Ti", "4i", 0.1148, 0, 0.0956], ["Ti", "4i", 0.1655, 0, 0.4356], ["Ti", "4i", 0.227, 0, 0.7696], ["O", "2a", 0, 0, 0], ["O", "4i", 0.0699, 0, 0.2917], ["O", "4i", 0.1262, 0, 0.6141], ["O", "4i", 0.1625, 0, 0.9127], ["O", "4i", 0.2407, 0, 0.2464], ["O", "4i", 0.2974, 0, 0.571], ["O", "4i", 0.3557, 0, 0.8819]], "relaxed_in": "r²SCAN", "starting_structure": "a measured one from the Crystallography Open Database"}, "values": {"mean_U_by_linear_response_in_eV": 6.05, "mean_V_to_the_ligands_by_linear_response_in_eV": 1.3, "band_gap_by_PBEsol+U+V_in_eV": 4.39, "largest_moment_of_an_atom_by_PBEsol+U+V_in_μB": 0, "d_share_of_the_valence-band_top_by_PBEsol+U+V_in_%": 4}, "notes_on_the_results": {"notes": ["U: Ti1 6.29, Ti2 5.87 and Ti3 6.00 eV. V: Ti–O 1.53 eV at 1.76 Å and 0.86 eV at 2.25 Å, with 0.87 to 1.68 eV at lengths between.", "Raising the d levels of one Ti atom drives electrons out of its shell at 0.330 per eV with the potential held, and at 0.120 once the other electrons have responded, on average over the Ti atoms. U is roughly the difference of those two rates' reciprocals.", "Occupations of the natural d orbitals, out of 1: Ti1, 1.97 electrons, 0.27 × 2, 0.15 × 3 of each spin; Ti2, 2.02 electrons, 0.28, 0.27, 0.15 × 3 of each spin; Ti3, 2.02 electrons, 0.28, 0.26, 0.18 × 2, 0.12 of each spin.", "Band gap: U and V give 4.39 eV, the same U alone gives 3.83 eV, and plain PBEsol gives 3.06 eV.", "Within 0.3 eV of the k-mesh's band edges, the valence band is 94% O p and 4% Ti d, and the conduction band 94% Ti d and 4% O p. Here d is counted on the 2+ ions' orbitals."]}, "run_times": {"this_calculation": ["PBEsol+U+V self-consistent Hubbard parameters by DFPT with ground states and bands (21 atoms, 12 k-points, 3-point q-mesh): 5.6 min on 16 vCPUs (AMD EPYC)."]}}